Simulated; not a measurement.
{"material": "amorphous SiO₂/largely crystalline HfO₂ with an oxide layer of 75% Y and 25% Rb", "family": "dipole layers between amorphous silica and largely crystalline hafnia", "design": {"dopant": "Y", "codopant": "Rb", "share": 25}, "added_cations_1e14_per_cm2": {"Rb": 1.81, "Y": 5.44}, "method": "Learned potentials made this structure. NEP89 quenched the two films, and PET-MAD relaxed them, and then, with every mass set to 25 u, melted the middle of the stack at 5000 K, held it at 3200 K for 4.5 ps, cooled it to 1400 K in 9 ps and then to 100 K, and relaxed it. r²SCAN at 500 eV (PAW, Γ point, dipole correction) then relaxed it for up to 12 steps, towards 0.12 eV/Å. Atoms tagged 0 stayed where the potentials put them, and those tagged 2 moved as one body. The undoped stacks' and crystalline oxides' values were calculated beforehand in the DFT code, with the same PAW files. A threshold shift is the vacuum step of a blank, which is the same stack with a layer of HfO₂, less this stack's.", "check_against_measurements": "This method missed its check: for six elements, differences between mean shifts were 0.32 V off, where 0.25 was allowed and predicting no change gives 0.44. That supports a large change's direction, and not its size. The other quantities are unchecked. No measured shift was compared for Rb. Measured with Y alone, in other stacks: −0.14 V for 0.1 nm of its oxide, and −0.22 V for 0.7 nm (Zheng et al., IEEE Transactions on Electron Devices, 2022).", "limits": "There is no silicon channel, gate metal or fixed charge, and the layer was put at the interface by hand. The potentials have no explicit long-range electrostatics. PET-MAD's energies favour large dipoles more than r²SCAN's do, so it probably exaggerates differences between layers. The slab's free faces can set its gap. The melt's height is fixed by an assumed volume for each oxide, which the added thickness mostly repeats.", "note": "This is one small glass. Its step scatters from glass to glass by 0.6 to 1.2 V, depending on the layer, so only the mean of many is a prediction. A state's shares are as the DFT code divides it among the atoms, and another division would give other shares.", "zero_of_the_shifts": "The blank only adds HfO₂ to HfO₂, which should shift nothing, yet its vacuum step lies 0.26 ± 0.05 V from that of the stack with no layer, for an unknown cause. So the zero of these shifts is unsure by about that much, and those from the blank were mostly more negative than the measured ones.", "threshold_shift_of_all_cells_V": {"mean": -1.014, "standard_error": 0.09, "cells": 125, "mean_from_the_stack_with_no_layer": -0.749}, "r2SCAN": {"vacuum_step_hafnia_less_silica_eV": 0.469, "slab_gap_eV": 4.047, "highest_filled_state_shares": {"Si": 0.0, "O": 0.95, "Hf": 0.05, "Y": 0.0, "Rb": 0.0}, "lowest_empty_state_shares": {"Si": 0.23, "O": 0.68, "Hf": 0.03, "Y": 0.04, "Rb": 0.03}, "threshold_shift_V": -2.31, "largest_force_left_eV_per_angstrom": 0.48, "dopants": {"Rb": {"effective_coordination_number": 6.55, "oxygen_bond_angstrom": 2.93, "share_of_its_oxygens_on_Si": 0.33, "share_of_its_oxygens_on_Hf": 0.67}, "Y": {"effective_coordination_number": 4.94, "oxygen_bond_angstrom": 2.259, "share_of_its_oxygens_on_Si": 0.44, "share_of_its_oxygens_on_Hf": 0.63}}, "Si_O_Si_bridges": 42, "oxygens_on_one_Si": 13, "O_O_bonds": 0}, "structure_from_the_learned_potentials": {"cell_angstrom": [10.5, 10.5, 29.0], "elements": "Si O O O O Si Si O O O Si O Si O O Si Si O Si Si O O O O O O O Si O O Si O O O O O O O Si O Si Si O O Si O Si O O O O Si O O O O Si O O O Si O O Si O O Si O O Si Si Si O O O O Hf O O Hf Hf O O O O O Hf O O O O O Hf O O O Hf O O O O O O Hf O O Hf Hf Hf O O O O O Hf O O Hf Hf Hf O O Hf O O Hf O O O O Hf Hf O O Hf O Hf O Hf Hf O Hf Hf O Y Y Y O Y Y O O O O Rb O O O Rb O Y O", "tags": "111110100100100011010101010011010011110010011010100100100001111001011011112111211211121112121122212211112122121221111112222221212122112222122222111111111111111111", "positions_angstrom": [[10.026, 4.986, 14.822], [8.138, 0.64, 12.983], [3.768, 10.009, 10.948], [10.424, 10.114, 14.062], [9.928, 4.963, 13.25], [1.683, 9.349, 5.749], [9.216, 6.851, 9.454], [3.358, 4.165, 8.345], [4.925, 0.256, 5.507], [10.255, 7.953, 12.594], [9.61, 0.079, 5.934], [5.833, 0.377, 7.974], [5.011, 2.449, 10.772], [0.012, 7.313, 8.626], [5.95, 8.423, 5.177], [5.747, 9.278, 8.243], [7.947, 2.351, 9.859], [1.485, 5.0, 9.855], [7.364, 8.308, 6.021], [3.379, 2.744, 13.26], [2.105, 6.207, 7.592], [8.571, 8.018, 10.403], [8.967, 1.576, 5.755], [0.771, 5.921, 15.405], [4.511, 8.769, 7.298], [5.612, 8.691, 9.693], [7.072, 8.589, 7.605], [4.584, 9.181, 5.704], [7.763, 0.804, 10.41], [4.153, 3.279, 11.877], [1.116, 0.447, 8.054], [6.367, 3.047, 9.985], [8.209, 4.13, 6.446], [3.106, 8.949, 5.026], [2.159, 8.003, 10.632], [4.493, 7.681, 11.884], [8.862, 0.845, 15.579], [5.709, 1.385, 11.787], [8.014, 2.541, 6.678], [8.266, 6.064, 8.346], [0.806, 9.049, 13.204], [0.682, 6.831, 7.221], [0.907, 7.991, 6.142], [10.41, 8.67, 16.779], [7.04, 0.466, 11.822], [1.533, 2.036, 8.039], [8.859, 10.444, 14.257], [8.243, 2.182, 8.249], [9.562, 5.976, 10.826], [2.145, 10.183, 7.061], [6.48, 2.259, 6.27], [2.184, 9.622, 10.738], [10.131, 0.107, 7.491], [10.202, 5.732, 6.565], [3.42, 1.185, 13.617], [7.892, 6.78, 5.852], [8.597, 5.654, 6.796], [3.987, 2.076, 7.079], [8.492, 9.428, 5.614], [8.801, 5.984, 15.472], [3.195, 6.885, 11.253], [3.793, 6.243, 9.827], [9.142, 3.1, 10.586], [5.31, 1.259, 6.711], [0.48, 10.253, 5.055], [3.858, 2.046, 9.642], [3.064, 2.584, 8.277], [1.451, 10.354, 9.503], [6.318, 9.511, 12.019], [2.675, 5.5, 8.912], [5.046, 9.009, 11.166], [9.027, 7.235, 11.838], [4.136, 3.45, 14.587], [10.169, 3.584, 15.595], [1.836, 9.358, 22.16], [1.495, 0.584, 18.219], [3.41, 10.034, 18.075], [9.025, 5.342, 18.042], [8.834, 9.358, 22.159], [4.885, 2.005, 15.909], [1.615, 6.821, 19.858], [3.586, 9.032, 23.973], [3.234, 0.696, 16.38], [6.865, 7.902, 16.734], [10.491, 0.086, 20.365], [1.832, 1.385, 21.959], [0.024, 4.182, 18.85], [0.244, 5.356, 20.419], [3.51, 5.479, 16.621], [5.335, 4.106, 22.159], [6.776, 2.354, 16.306], [8.836, 4.11, 22.162], [5.043, 6.858, 16.803], [5.37, 0.213, 18.198], [3.585, 1.339, 23.913], [0.084, 6.591, 23.923], [3.587, 10.471, 22.442], [7.99, 9.143, 14.688], [7.085, 6.59, 23.918], [1.836, 4.11, 22.157], [1.25, 5.811, 18.093], [2.164, 8.602, 18.992], [3.531, 0.301, 20.098], [5.384, 1.563, 19.763], [0.088, 3.78, 23.972], [5.496, 6.567, 14.886], [5.335, 7.885, 23.549], [0.084, 10.473, 22.443], [7.382, 7.244, 14.758], [7.084, 3.78, 23.974], [0.08, 2.657, 20.222], [0.084, 9.033, 23.972], [8.833, 1.386, 21.962], [3.27, 5.635, 19.996], [3.608, 4.407, 18.412], [1.78, 3.258, 18.254], [1.936, 3.495, 13.24], [10.236, 6.743, 17.114], [0.173, 9.473, 18.629], [8.834, 7.886, 23.549], [8.836, 6.637, 21.965], [3.586, 6.59, 23.921], [5.334, 2.634, 23.548], [5.333, 1.385, 21.962], [0.085, 1.34, 23.915], [1.932, 1.816, 19.894], [7.083, 9.031, 23.973], [3.957, 8.553, 16.796], [5.333, 6.633, 21.965], [8.917, 0.027, 18.28], [8.835, 2.634, 23.548], [1.834, 7.887, 23.552], [7.074, 2.732, 19.59], [3.678, 2.868, 20.034], [0.086, 5.225, 22.45], [5.336, 9.356, 22.157], [3.586, 5.223, 22.447], [7.086, 1.338, 23.919], [8.799, 1.416, 19.815], [7.086, 5.222, 22.447], [1.834, 6.637, 21.968], [1.835, 2.634, 23.545], [7.086, 10.472, 22.445], [3.585, 3.78, 23.972], [0.049, 1.75, 16.54], [2.752, 5.383, 14.479], [3.671, 9.838, 14.71], [2.59, 5.966, 12.378], [7.229, 3.868, 17.734], [7.174, 10.275, 16.704], [1.326, 10.036, 12.014], [4.778, 2.858, 17.799], [2.051, 8.479, 14.021], [9.283, 2.648, 18.088], [7.411, 7.815, 19.791], [5.614, 5.477, 18.17], [7.811, 6.962, 12.816], [7.07, 0.299, 20.364], [5.727, 5.272, 8.073], [5.606, 0.213, 15.244], [0.383, 4.185, 11.516], [10.228, 7.628, 19.176]]}, "structure_after_r2SCAN": {"cell_angstrom": [10.5, 10.5, 29.0], "elements": "Si O O O O Si Si O O O Si O Si O O Si Si O Si Si O O O O O O O Si O O Si O O O O O O O Si O Si Si O O Si O Si O O O O Si O O O O Si O O O Si O O Si O O Si O O Si Si Si O O O O Hf O O Hf Hf O O O O O Hf O O O O O Hf O O O Hf O O O O O O Hf O O Hf Hf Hf O O O O O Hf O O Hf Hf Hf O O Hf O O Hf O O O O Hf Hf O O Hf O Hf O Hf Hf O Hf Hf O Y Y Y O Y Y O O O O Rb O O O Rb O Y O", "tags": "111110100100100011010101010011010011110010011010100100100001111001011011112111211211121112121122212211112122121221111112222221212122112222122222111111111111111111", "positions_angstrom": [[9.35, 5.501, 14.6], [8.065, 0.864, 12.872], [3.691, 10.121, 10.954], [10.178, 10.116, 13.978], [9.438, 5.562, 12.983], [1.683, 9.349, 5.749], [9.165, 6.924, 9.436], [3.358, 4.165, 8.345], [4.925, 0.256, 5.507], [10.031, 7.968, 12.484], [9.61, 0.079, 5.934], [5.833, 0.377, 7.974], [4.874, 2.615, 10.81], [0.012, 7.313, 8.626], [5.95, 8.423, 5.177], [5.747, 9.278, 8.243], [7.798, 2.416, 9.828], [1.461, 4.978, 9.823], [7.364, 8.308, 6.021], [3.058, 3.128, 13.183], [2.105, 6.207, 7.592], [8.444, 7.962, 10.422], [8.967, 1.576, 5.755], [0.025, 6.436, 15.258], [4.511, 8.769, 7.298], [5.564, 8.76, 9.71], [7.072, 8.589, 7.605], [4.584, 9.181, 5.704], [7.521, 0.883, 10.356], [3.967, 3.535, 11.81], [1.116, 0.447, 8.054], [6.234, 3.145, 9.942], [8.209, 4.13, 6.446], [3.106, 8.949, 5.026], [2.167, 8.103, 10.426], [4.403, 7.774, 11.836], [8.601, 1.116, 15.432], [5.588, 1.624, 11.88], [8.014, 2.541, 6.678], [8.266, 6.064, 8.346], [0.532, 8.984, 13.182], [0.682, 6.831, 7.221], [0.907, 7.991, 6.142], [9.602, 9.17, 16.628], [6.877, 0.646, 11.821], [1.533, 2.036, 8.039], [8.662, 10.61, 14.186], [8.243, 2.182, 8.249], [9.461, 5.942, 10.699], [2.145, 10.183, 7.061], [6.48, 2.259, 6.27], [2.125, 9.687, 10.74], [10.131, 0.107, 7.491], [10.202, 5.732, 6.565], [2.953, 1.54, 13.361], [7.892, 6.78, 5.852], [8.597, 5.654, 6.796], [3.987, 2.076, 7.079], [8.492, 9.428, 5.614], [8.054, 6.365, 15.228], [3.13, 6.992, 11.157], [3.781, 6.262, 9.81], [8.97, 3.152, 10.6], [5.31, 1.259, 6.711], [0.48, 10.253, 5.055], [3.789, 2.071, 9.673], [3.064, 2.584, 8.277], [1.346, 10.457, 9.562], [6.163, 9.695, 12.049], [2.675, 5.5, 8.912], [4.961, 9.118, 11.16], [8.838, 7.018, 11.907], [3.76, 3.723, 14.558], [9.506, 4.038, 15.199], [0.956, 9.947, 21.989], [0.688, 1.106, 18.049], [2.581, 10.54, 17.939], [8.201, 5.817, 17.838], [7.955, 9.947, 21.988], [4.263, 2.276, 15.95], [0.77, 7.356, 19.698], [2.706, 9.62, 23.802], [2.433, 1.134, 16.166], [6.269, 8.274, 16.498], [9.674, 0.659, 20.179], [0.952, 1.974, 21.788], [-0.796, 4.721, 18.704], [-0.619, 5.922, 20.246], [2.806, 6.016, 16.482], [4.455, 4.695, 21.988], [6.196, 2.527, 16.289], [7.956, 4.699, 21.991], [4.399, 7.387, 16.659], [4.468, 0.888, 17.962], [2.705, 1.928, 23.742], [-0.796, 7.18, 23.753], [2.707, 11.06, 22.271], [7.565, 9.465, 14.534], [6.206, 7.179, 23.747], [0.956, 4.698, 21.986], [0.413, 6.346, 17.921], [1.315, 9.136, 18.852], [2.695, 0.843, 19.942], [4.574, 2.125, 19.6], [-0.792, 4.369, 23.801], [4.736, 7.096, 14.693], [4.455, 8.474, 23.378], [-0.796, 11.062, 22.272], [6.671, 7.659, 14.469], [6.204, 4.369, 23.803], [-0.746, 3.211, 20.065], [-0.796, 9.622, 23.801], [7.953, 1.975, 21.791], [2.429, 6.171, 19.835], [2.879, 4.979, 18.272], [0.95, 3.79, 18.037], [1.598, 3.863, 13.144], [9.399, 7.25, 16.946], [-0.671, 9.99, 18.468], [7.955, 8.475, 23.379], [7.956, 7.226, 21.794], [2.707, 7.178, 23.75], [4.455, 3.223, 23.377], [4.453, 1.974, 21.792], [-0.795, 1.928, 23.744], [1.087, 2.342, 19.729], [6.204, 9.62, 23.802], [3.283, 9.028, 16.784], [4.453, 7.222, 21.794], [8.029, 0.472, 18.209], [7.955, 3.223, 23.377], [0.954, 8.476, 23.382], [6.295, 3.29, 19.434], [2.846, 3.404, 19.79], [-0.794, 5.814, 22.279], [4.456, 9.945, 21.986], [2.706, 5.812, 22.277], [6.206, 1.927, 23.749], [7.968, 1.949, 19.647], [6.206, 5.81, 22.276], [0.954, 7.226, 21.797], [0.956, 3.223, 23.374], [6.207, 11.061, 22.275], [2.705, 4.369, 23.802], [-0.464, 2.397, 16.424], [2.137, 6.058, 14.397], [2.999, 10.259, 14.541], [2.369, 6.172, 12.246], [6.455, 4.317, 17.554], [6.688, 10.728, 16.421], [1.327, 9.932, 12.109], [4.162, 3.494, 17.619], [1.713, 8.364, 14.094], [8.535, 3.148, 17.887], [6.541, 8.407, 19.632], [4.856, 6.037, 18.079], [7.419, 7.125, 12.681], [6.189, 0.866, 20.187], [5.726, 5.362, 8.127], [4.912, 0.471, 15.167], [0.207, 4.276, 11.437], [9.377, 8.156, 19.003]]}, "run_times": ["melt and quench of 2 cells with the learned potential PET-MAD, 64 runs (162 atoms): 2,376 to 4,956 s each on 4 vCPUs (AMD EPYC, Intel Xeon).", "r²SCAN relaxation, 126 runs (162 atoms): 130 to 880 s each on 16 vCPUs (AMD EPYC, Intel Xeon).", "HSE06 single point, 4 runs (162 atoms): 788 to 1,684 s each on 16 vCPUs (Intel Xeon)."]}